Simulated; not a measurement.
{"formula": "TiNbPd6", "space_group": "P4/mmm", "property": "plasma frequency and Fermi velocity", "method": {"name": "r²SCAN", "program": "The DFT code and BoltzTraP2 26.3.1", "known_error": "In our tests on 28 metals, its plasma frequencies missed the measured ones by 13% in the median and were mostly too high, most of all in the magnets Fe and FeSn, at 1.7 and 2.6 times the measured."}, "notes": ["BoltzTraP2 interpolated the bands from 9792 irreducible k-points. The sums over the Fermi surface are at 300 K, without spin–orbit coupling. The plasma frequency is Drude's, unscreened. All electrons are taken to have one mean free path λ, which isn't calculated. Correlations that make electrons heavier are left out.", "These are the figures of the magnetic order that is given, and can change much with that order.", "The remaining notes are on the crystal's structure and ground state.", "r²SCAN can give a metal moments that are too large, or that the real one lacks, and can choose the wrong order."], "values": {"plasma_frequency_eV": 3.23, "rms_fermi_velocity_1e5_m_per_s": 2.72, "resistivity_times_mean_free_path_1e-16_ohm_m2": 15.2, "lowest_plasma_frequency_eV": 3.22, "highest_plasma_frequency_eV": 3.24, "resistivity_times_mean_free_path_along_best_axis_1e-16_ohm_m2": 14.3, "resistivity_times_mean_free_path_along_worst_axis_1e-16_ohm_m2": 15.7}, "structure": {"cell": {"a": 3.925, "c": 7.835}, "sites": [["Ti", "1a", 0, 0, 0], ["Nb", "1b", 0, 0, 0.5], ["Pd", "1c", 0.5, 0.5, 0], ["Pd", "1d", 0.5, 0.5, 0.5], ["Pd", "4i", 0, 0.5, 0.2487]], "relaxed_in": "r²SCAN", "starting_structure": "a calculated one from the Alexandria database"}, "ground_state": {"method": "r²SCAN", "program": "dft", "energy_above_hull_meV_per_atom": 74, "magnetic_order": "antiferromagnetic"}, "notes_on_the_results": {"notes": ["The plasma frequency is 3.22 eV in the ab plane and 3.24 along c, with a root mean square of 3.23. On their own k-mesh, these sums have 0.81 states per eV and atom at the Fermi level.", "The resistivity times λ is 15.7 × 10⁻¹⁶ Ω m² in the ab plane and 14.3 along c, with a harmonic mean of 15.2."]}, "run_times": {"this_property": ["r²SCAN single point with band energies, 69 runs (16 atoms, 392 k-points, spin-polarised): from 32 s (bands at 40 k-points) to 2.4 min (bands at 160 k-points) on 16 vCPUs (Intel Xeon), summing to 82 min.", "BoltzTraP2, band interpolation and Boltzmann transport, 5 runs (16 atoms, 24 bands): from 6 s (40 irreducible k-points) to 22 s (1,404 irreducible k-points) on 4 vCPUs (Intel Xeon), summing to 59 s.", "BoltzTraP2, band interpolation and Boltzmann transport, 2 runs (16 atoms, 24 bands): 74 s (3,600 irreducible k-points) and 12 min (9,792 irreducible k-points) on 32 vCPUs (AMD EPYC).", "Together these used 29 vCPU-hours."]}}